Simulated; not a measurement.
{"formula": "La3Sb2As", "space_group": "Immm", "property": "electric field gradients and quadrupole couplings", "method": {"name": "r²SCAN+rVV10", "program": "dft", "known_error": "In our tests on 74 crystals, 83 quadrupole couplings of various elements lay typically 10% from the measured ones, and within 25% four times in five, though small ones can be far off."}, "notes": ["The gradients are for atoms at rest. Vzz is the tensor's principal value of largest size. A coupling is the size of eQVzz/h, for the isotope's tabulated quadrupole moment Q (Stone, IAEA, INDC(NDS)-0833, 2021). A site's number counts its element's sites in the structure's order.", "Spin–orbit coupling is left out, which can move the gradients at and beside Sb. In our tests it moved some heavy elements' by next to nothing, and Bi's in Bi₂Se₃ by over half."], "caution": "Some of these results are doubtful; see the notes after them.", "values": {"sites": {"La1": {"Vzz_1e21_V_per_m2": 2.63, "asymmetry": 0.01, "isotope": "139La", "quadrupole_coupling_size_MHz": 13.1, "highest_NQR_line_MHz": 2.8}, "La2": {"Vzz_1e21_V_per_m2": 0.47, "asymmetry": 0.98, "isotope": "139La", "quadrupole_coupling_size_MHz": 2.35, "highest_NQR_line_MHz": 0.452}, "Sb": {"Vzz_1e21_V_per_m2": -0.54, "asymmetry": 0.39, "isotope": "121Sb", "quadrupole_coupling_size_MHz": 7.11, "highest_NQR_line_MHz": 2.07}, "As": {"Vzz_1e21_V_per_m2": 2.06, "asymmetry": 0.23, "Vzz_axis": "along b (towards a neighbouring La)", "isotope": "75As", "quadrupole_coupling_size_MHz": 15.5, "highest_NQR_line_MHz": 7.81}}}, "structure": {"cell": {"a": 4.518, "b": 6.43, "c": 13.629}, "sites": [["La", "2a", 0, 0, 0], ["La", "4i", 0, 0, 0.3426], ["Sb", "4j", 0.5, 0, 0.1693], ["As", "2d", 0.5, 0, 0.5]], "relaxed_in": "r²SCAN+rVV10", "starting_structure": "a calculated one from the Alexandria database"}, "ground_state": {"method": "r²SCAN+rVV10", "program": "dft", "energy_above_hull_meV_per_atom": 22, "magnetic_order": "none"}, "notes_on_the_results": {"notes": ["By Löwdin's projections, As's p orbital along the axis of Vzz holds 1.33 electrons, and the two across it 1.34 each on average. These counts move charge from anions to cations, so they compare only between sites with like neighbours, and to about 0.03 electron. In our tests an imbalance of under 0.2 electron followed the gradient poorly.", "At La1, La2 and Sb, a coarser mesh of k-points may change the gradient by up to a quarter, or by 0.04 × 10²¹ V/m² where it is small.", "Where the asymmetry is near 1, Vzz's sign and axis say little.", "The remaining notes are on the crystal's structure and ground state.", "Spin–orbit coupling takes the ground state's density of states at the Fermi level from 0.07 to 0.09 per eV per atom."]}, "run_times": {"this_property": ["r²SCAN+rVV10 single point with electric field gradients, 2 runs (6 atoms): 14 s (960 k-points) and 19 s (1,944 k-points) on 16 vCPUs (AMD EPYC).", "r²SCAN+rVV10 single point (6 atoms, 480 k-points): 28 s on 4 vCPUs (AMD EPYC).", "Together these used 11 vCPU-minutes."]}}